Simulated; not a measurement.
{"formula": "VFe6Al5", "space_group": "P2/m", "property": "magnetic ground state among collinear orders", "method": {"name": "r²SCAN", "program": "dft", "known_error": "On metals of V to Ni other than oxides and halides in our tests, it told rightly whether a magnet has a net moment or is an antiferromagnet in 82 of 96, made strong magnets' net moments 14% too large on average, and gave moments to 13 of 22 that have no magnetic order. Its competing phases and elements may have used any of our builds. Put on one zero, their energies agreed within 0.13 meV per atom in nine of ten, but about one magnetic run in fifty ended in another state."}, "notes": ["The moments are spins alone, and a site's is that within a sphere whose radius is about 0.4 of its atom's shortest bond.", "A label such as Fe1 counts that element's sites, in the structure's order.", "r²SCAN puts the magnetic metals Cr, Fe and Co too low in energy beside many of their compounds, so one that has been made can seem unstable, most of all where that element is among its competing phases.", "Plain r²SCAN's moments in the antiferromagnetic metals that we tested were about right where the measured ones are large, but 1 to 2 μB too high where those are about 2 μB or less. Plain r²SCAN also gives moments, small or large, to many metals that have no magnetic order."], "caution": "Some of these results are doubtful; see the notes after them.", "structure": {"cell": {"a": 4.068, "b": 5.836, "c": 6.385, "beta": 105.89}, "sites": [["V", "1a", 0, 0, 0], ["Fe", "2j", 0.5, 0.2453, 0], ["Fe", "4o", 0.1395, 0.2483, 0.3439], ["Al", "1b", 0, 0.5, 0], ["Al", "2m", 0.3648, 0, 0.6775], ["Al", "2n", 0.3633, 0.5, 0.6775]], "relaxed_in": "r²SCAN", "starting_structure": "a guess, made by putting other elements into a known structure and scaling its cell"}, "values": {"magnetic_order": "antiferromagnetic", "kind_of_order_is_decided_in_this_method": true, "net_moment_μB_per_formula_unit": 0.0, "site_moments_μB": {"Fe1": [1.33, -1.33], "Fe2": [2.08, -2.08]}, "list_of_orders": [{"order": "the ground state's order (spins opposed in half of the Fe2–Fe2 pairs at 2.80 Å, all of the Fe1–Fe1 pairs at 2.86 Å and half of the Fe1–Fe2 pairs at 2.93 Å)", "energy_meV_per_magnetic_atom": -24}, {"order": "spins opposed in none of the Fe2–Fe2 pairs at 2.80 Å, all of the Fe1–Fe1 pairs at 2.86 Å and none of the Fe1–Fe2 pairs at 2.93 Å", "energy_meV_per_magnetic_atom": -17.0}, {"order": "spins opposed in all of the Fe2–Fe2 pairs at 2.80 Å (2.0 μB on only 2/3 of the Fe)", "energy_meV_per_magnetic_atom": -15.2}, {"order": "spins opposed in none of the Fe2–Fe2 pairs at 2.80 Å, none of the Fe1–Fe1 pairs at 2.86 Å and all of the Fe1–Fe2 pairs at 2.93 Å", "energy_meV_per_magnetic_atom": 0}]}, "ground_state": {"method": "r²SCAN", "program": "dft", "energy_above_hull_meV_per_atom": 70}, "notes_on_the_results": {"notes": ["By their coarse meshes of k-points, the list's energies can be several meV off.", "The crystal's relaxation began in space group Cmmm with 12 atoms in the primitive cell, and didn't keep that symmetry.", "Spins are parallel out to 2.55 Å, and opposed in all of the Fe1–Fe1 pairs at 2.86 Å and in all of the Fe2–Fe2 pairs at 2.90 Å.", "This is the lowest state found from 50 collinear starts. The list's distances and energies, per Fe, are from rougher runs with fewer k-points, on one structure from earlier in the search, far from the final one. With the two compared states relaxed and with the full k-points, this state lies 55 meV per Fe below the state whose large Fe spins are parallel. The list leaves out further states, from −14.4 up.", "This order ends lower than in the list, after a relaxation that strains the crystal by up to 2.4% and shifts atoms by up to 0.13 Å.", "In the relaxed state with parallel spins, an ion's moment is under half of its size here, so that difference isn't a coupling of the spins."]}}